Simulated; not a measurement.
{"formula": "BiInSn2Te5", "space_group": "Cmc2_1", "property": "effective masses", "method": {"name": "r²SCAN+rVV10 without spin–orbit coupling or phonons, as the bare bands' conductivity masses, averaged over each edge's carriers at 300 K", "program": "The DFT code and BoltzTraP2 26.3.1"}, "notes": ["The layers lie in the ac plane.", "A carrier's mass is the harmonic mean over directions.", "The distance to the next band is the least at one k-point, among the states within 0.1 eV of the edge.", "Spin–orbit coupling on its heavy atoms can change the masses markedly.", "Coordinates of k are in the reciprocal axes of the conventional cell.", "The remaining notes are on the crystal's structure and ground state.", "The ground state's band edges weren't searched for again with spin–orbit coupling, so its gap with that may be too wide. The ground state's two gaps alone don't show whether spin–orbit coupling has inverted the bands.", "Without spin–orbit coupling, the gap in r²SCAN+rVV10 of a compound of Pb, Bi or Po can be far wider than the real one, as it is in PbTe and Bi₂Te₃.", "With spin–orbit coupling a gap in r²SCAN+rVV10 is usually too narrow, unless the bands are inverted, so it needn't be nearer the real one than the gap without."], "caution": "Some of these results are doubtful; see the notes after them.", "structure": {"cell": {"a": 4.348, "b": 19.713, "c": 14.19}, "sites": [["Bi", "4a", 0, 0.1991, 0], ["In", "4a", 0, 0.448, 0.3998], ["Sn", "4a", 0, 0.1222, 0.2945], ["Sn", "4a", 0, 0.1415, 0.6443], ["Te", "4a", 0, 0.034, 0.0211], ["Te", "4a", 0, 0.2936, 0.6613], ["Te", "4a", 0, 0.31, 0.3441], ["Te", "4a", 0, 0.3538, 0.9977], ["Te", "4a", 0, 0.4764, 0.7372]], "relaxed_in": "r²SCAN+rVV10", "starting_structure": "a calculated one from the Alexandria database"}, "values": {"electron_mass_mₑ": 0.35, "electron_masses_by_direction_mₑ": {"along c": 0.16, "along a": 0.44, "along b": 7.1}, "electron_mass_within_layers_mₑ": 0.24, "electron_density_of_states_mass_mₑ": 1.4, "effective_density_of_conduction_states_at_300_K_per_cm3": 4e+19, "conduction_bottom_at": "near k = (0.47, 1, 0)", "distance_to_the_next_conduction_band_eV": 0.01, "hole_mass_mₑ": 1.0, "hole_masses_by_direction_mₑ": {"along c": 0.75, "along a": 0.8, "along b": 2.3}, "hole_mass_within_layers_mₑ": 0.78, "hole_density_of_states_mass_mₑ": 2.6, "effective_density_of_valence_states_at_300_K_per_cm3": 1e+20, "valence_top_at": "zone-boundary point k = (0, 1, 0)", "distance_to_the_next_valence_band_eV": 0.0}, "ground_state": {"method": "r²SCAN+rVV10", "program": "dft", "energy_above_hull_meV_per_atom": 35, "magnetic_order": "none"}, "notes_on_the_results": {"on_the_method": {"known_error": "Spin–orbit coupling takes much of this crystal's gap, so these masses can be far off, which our tests don't cover."}}, "run_times": {"this_property": ["r²SCAN+rVV10 single point with band energies, 7 runs (18 atoms, 80 k-points): from 16 s (bands at 1 k-point) to 2.4 min (bands at 256 k-points) on 16 vCPUs (AMD EPYC), summing to 10 min.", "BoltzTraP2, band interpolation and Boltzmann transport (18 atoms, 9 bands, 694 irreducible k-points): 16 s on 4 vCPUs (AMD EPYC).", "Together these used 2.8 vCPU-hours."]}}